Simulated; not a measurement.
{"formula": "CuAlF6", "space_group": "R-3", "property": "lattice thermal conductivity", "of": {"temperature_K": 300}, "method": {"name": "the phonons' Boltzmann equation with three-phonon, four-phonon and isotope scattering but none by spins, and wave-like tunnelling between branches, on forces from r²SCAN", "program": "The DFT code, phono3py 4.13 and FourPhonon 1.3, with our own scripts for the force constants", "known_error": "In our test of r²SCAN near 300 K on 44 crystals that are bonded in three dimensions, it lay typically 13% above single crystals' measured values and 50% above polycrystals', and one in ten was off by a factor of 2. None of those was a metal or a magnet, or held hydrogen."}, "notes": ["The conductivity is a mean over directions, for the perfect lattice as it is at 0 K, whether or not that survives to this temperature.", "The force constants were fitted to the forces in 170 randomly displaced supercells, with Born charges found by perturbation theory with PBEsol+U, on the crystal as relaxed in that, with a U of 7 eV on Cu.", "The forces are those of the ferromagnetic state that was calculated, at 0 K. Heat that the spins carry is left out, and so is their scattering of phonons. That scattering would lower the lattice's part, above all where the spins are disordered. In our test at 300 K, MnF₂, MnO and MnTe, and NiO and Fe₂O₃ with a U, came out at 0.7 to 1.4 times their measured conductivities, but Cr₂O₃ at 3.4 times.", "The strongest bonds set the cubic forces' share, which says little of a loosely held atom.", "The carriers' medians are weighted by the heat that each mode carries, and that of the free path needn't be the product of the other two. These medians follow whichever modes still carry the heat, so more scattering can raise them.", "Branches are counted from the lowest at each wavevector.", "The phonons' mesh has 1,089 wavevectors, and a listed mode's share of the heat is that of all its equivalent wavevectors together. The modes nearest Γ also stand for the longer waves that the mesh misses, so their shares, and those of the lowest frequencies, depend on the mesh.", "Tunnelling between branches is in the conductivity, and is left out of the shares of the heat and of the medians.", "The grains' walls are taken to scatter every phonon. The values by axis within one grain include tunnelling.", "The crystal is taken as perfectly ordered, and any mixing of its elements on one kind of site, as in a solid solution, would usually lower the conductivity, and greatly if their masses differ widely.", "The heat capacity and the diffusivity too are the vibrations' alone.", "Wavevectors q are in the reciprocal axes of the conventional cell.", "The remaining notes are on the crystal's structure and ground state.", "r²SCAN can choose the wrong magnetic order, or give one to a crystal that really has none."], "caution": "The crystal's structure or ground state is in some doubt; see the notes after the results.", "values": {"conductivity_W_per_m_K": 16, "conductivity_by_axis_W_per_m_K": {"a": 14, "b": 14, "c": 20}, "isotopically_pure_conductivity_W_per_m_K": 16, "conductivity_in_100_nm_grains_W_per_m_K": 11, "conductivity_by_axis_within_one_100_nm_grain_W_per_m_K": {"a": 9.7, "b": 9.7, "c": 13}, "frequency_below_which_heat_is_carried_in_100_nm_grains_cm-1": {"50%": 116, "90%": 290}, "percent_of_heat_by_the_lowest_three_branches_in_100_nm_grains": 74, "lattice_thermal_diffusivity_mm2_per_s": 5.3, "isochoric_heat_capacity_MJ_per_m3_K": 3.05, "heat_carriers": {"median_free_path_nm": 32, "median_speed_km_per_s": 3.8, "median_lifetime_ps": 8.0, "percent_of_heat_capacity_that_carries_half_the_heat": 2.0}, "frequency_below_which_heat_is_carried_cm-1": {"50%": 94, "90%": 242}, "percent_of_heat_by_frequency_cm-1": {"0 to 50": 22, "50 to 100": 32, "100 to 150": 25, "150 to 200": 6, "200 to 250": 6, "250 to 300": 3, "300 to 350": 1, "over 350": 5}, "percent_of_heat_by_branch": {"1": 35, "2": 30, "3": 17, "4": 1, "5": 2, "6": 2, "7 to 24": 14}, "modes_that_carry_the_most_heat": [{"branch": 2, "at": "q = (1/11, 0, 0)", "equivalent_wavevectors": 6, "frequency_cm-1": 30, "speed_km_per_s": 5.7, "lifetime_ps": 55, "percent_of_heat": 4.9}, {"branch": 1, "at": "q = (1/11, 0, 0)", "equivalent_wavevectors": 6, "frequency_cm-1": 27, "speed_km_per_s": 5.2, "lifetime_ps": 62, "percent_of_heat": 4.5}, {"branch": 2, "at": "q = (0, 1/11, 1/3)", "equivalent_wavevectors": 6, "frequency_cm-1": 41, "speed_km_per_s": 4.6, "lifetime_ps": 48, "percent_of_heat": 2.9}, {"branch": 3, "at": "q = (1/11, 0, 0)", "equivalent_wavevectors": 6, "frequency_cm-1": 43, "speed_km_per_s": 6.8, "lifetime_ps": 23, "percent_of_heat": 2.8}, {"branch": 1, "at": "q = (1/11, 0, 1/3)", "equivalent_wavevectors": 6, "frequency_cm-1": 34, "speed_km_per_s": 3.1, "lifetime_ps": 70, "percent_of_heat": 1.8}, {"branch": 3, "at": "q = (0, 0, 1/3)", "equivalent_wavevectors": 2, "frequency_cm-1": 56, "speed_km_per_s": 6.3, "lifetime_ps": 35, "percent_of_heat": 1.8}, {"branch": 1, "at": "q = (0, 1/11, 1/3)", "equivalent_wavevectors": 6, "frequency_cm-1": 36, "speed_km_per_s": 3.5, "lifetime_ps": 40, "percent_of_heat": 1.4}, {"branch": 3, "at": "q = (1/11, 0, 1/3)", "equivalent_wavevectors": 6, "frequency_cm-1": 70, "speed_km_per_s": 6.1, "lifetime_ps": 12, "percent_of_heat": 1.2}], "heat_capacity_weighted_anharmonic_linewidth_percent_of_frequency": 1.2, "cubic_forces_at_classical_thermal_displacements_percent_of_harmonic": 16, "four_phonon_percent_of_heat_carrying_phonons_scattering": 6, "tunnelling_percent_of_conductivity": 2}, "structure": {"cell": {"a": 4.801, "c": 12.782}, "sites": [["Cu", "3a", 0, 0, 0], ["Al", "3b", 0, 0, 0.5], ["F", "18f", 0.0078, 0.3796, 0.248]], "relaxed_in": "r²SCAN", "starting_structure": "a calculated one from the Alexandria database"}, "ground_state": {"method": "r²SCAN", "program": "dft", "energy_above_hull_meV_per_atom": 37, "magnetic_order": "ferromagnetic"}, "notes_on_the_results": {"notes": ["The conductivity would be 6% higher without four-phonon scattering, and 1% lower in the relaxation-time approximation.", "Our own correction for the longest sound waves, which phono3py's mesh samples poorly, gives 10% of the conductivity.", "By the fitted force constants, the lowest optical mode at Γ is 161 cm⁻¹, with 100% of its kinetic energy on F; and the lowest mode of the waves that double the cell, at q = (0, 1/2, 1), is 109 cm⁻¹, with 48% of its kinetic energy on F, 38% on Cu and 14% on Al. A mode can be low because its atoms are heavy, so these shares needn't show which atom is held most loosely.", "A separate calculation of its harmonic spectrum, by frozen waves, found no imaginary mode at its own wavevectors.", "The remaining notes are on the crystal's structure and ground state.", "Without a U, the gap in r²SCAN of a compound with moments on an open d shell can be several times too narrow."]}, "run_times": {"this_property": ["Drawing of randomly displaced supercells: 1 s on 4 vCPUs (Intel Xeon).", "r²SCAN single point, 76 runs (spin-polarised): from 6 s (40 atoms, 9 k-points) to 27 s (40 atoms, 12 k-points) on 16 vCPUs, summing to 18 min.", "r²SCAN single point, 98 runs (spin-polarised): from 12 s (24 atoms, 9 k-points) to 50 s (32 atoms, 12 k-points) on 4 vCPUs (Intel Xeon), summing to 44 min.", "PBEsol+U single point, 2 runs (8 atoms, spin-polarised): 5 s (5×5×5 k-mesh) and 14 s (448 k-points) on 4 vCPUs (Intel Xeon).", "PBEsol+U relaxation (8 atoms, 5×5×5 k-mesh, spin-polarised, 7 steps): 17 s on 4 vCPUs (Intel Xeon).", "PBEsol+U single point with band energies, 3 runs (8 atoms, 448 k-points, spin-polarised): from 16 s (bands at 45 k-points) to 33 s (bands at 147 k-points) on 4 vCPUs (Intel Xeon), summing to 65 s.", "PBEsol+U DFPT permittivity and Born charges with their ground state (8 atoms, 6×6×6 k-mesh, further k-points of its own for the field's response, spin-polarised): 24 s on 16 vCPUs (Intel Xeon).", "phono3py and FourPhonon, phonon Boltzmann transport with three-phonon scattering and randomly sampled four-phonon processes, after a fit of force constants to given forces (8 atoms, 1,089 three-phonon q-points): 4.0 min on 16 vCPUs (AMD EPYC).", "Together these used 9.1 vCPU-hours."]}}